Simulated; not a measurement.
{"property": "adsorption energy", "adsorbate": "WF6", "adsorbate_name": "tungsten hexafluoride", "adsorbate_formula": "F6W", "surface": "bare NiSi(010), in the setting Pnma, whose b is the shortest axis", "series": ["Adsorption of compounds of W on bare NiSi(010), in the setting Pnma, whose b is the shortest axis, changing the ligands", "Adsorption of the compounds MF6 on bare NiSi(010), in the setting Pnma, whose b is the shortest axis, changing the central atom M", "Adsorption of WF6 on bare silicides and aluminides, changing the compound"], "definition": "The energy of the slab with one adsorbate, less those of the relaxed clean slab and the free adsorbate, so that a negative one means binding. It has no zero-point, thermal or spin–orbit term.", "method": "Plane-wave PAW DFT, with a dipole correction and Gaussian smearing of 0.2 eV, extrapolated to none. r²SCAN+rVV10 relaxed the slabs at a cutoff of 570 eV with a shifted 2×2 mesh, and their energies are single points with a shifted 3×3 mesh. rev-vdW-DF2 and vdW-DF2 each relaxed the lowest structure and its references again, with no search of its own (so a looser form may be lower in it) and with the slab scaled to its own lattice, at 510 eV (570 for vdW-DF2). The free adsorbate is in a box, at Γ with 0.01 eV of smearing. The DFT code's cutoffs are the middle of a smooth edge, and its single points have its search for lower electronic states. Its runs with the adsorbate are spin-polarised, with a free moment.", "slab": "The slab was cut from the bulk crystal, with 5 atomic layers. The lowest 2 are held at the bulk's places. Its cell has 40 Ni and 40 Si, and one adsorbate on one side, which is 0.89 per nm².", "search": "The learned potential PET-MAD with D3 and another learned potential proposed poses from 240 starts and 48 further moves. DFT took a few steps in 14 trials, and went on to relax 7. The search was for the whole molecule, and didn't look for its reactions, whose products may lie much lower. DFT also started from the structure that was found for MoF6 on the same slab, with its metal replaced. Starts were put in contact, so a barrier may lie between the gas and a structure here.", "known_errors": "This sort of face wasn't checked against measurements. On others r²SCAN+rVV10 mostly bound small adsorbates too strongly, with mean errors of 23% for atoms, radicals and CO on bare metals, 31% for other molecules there and 41% on bare conducting compounds. Against the RPA on its own structures, on Cu, Ru, Mo and TiN, r²SCAN+rVV10 bound molecules more strongly by 0.42 eV on average (44%, in 38 cases), and atoms and radicals by 0.45 eV (12%, in 17). rev-vdW-DF2 did so by 21% and 13%. In 70 random cases, two searches that were at least as thorough as this one differed by over 0.05 eV in five (by up to 1.2 eV, or about 50%), and in a sixth only one of them found a minimum with the molecule whole. So a lower structure is missed in a few per cent or more. In 25 cases, 1.3 to 2 times the area moved the energy by 0.02 eV on average (1%), and 0.19 at most. On ten metallic faces two more held layers moved CO's and O's energies by 0.06 eV on average (2%), and by 0.13 at most.", "notes": ["This five-layer slab takes a (1×2) distortion of up to 0.5 Å, which is calculated and not a measured one, and an adsorbate can change it.", "The energies here count from a higher, metastable form."], "doubts": ["Some of these results are doubtful; see the notes after them."], "adsorption_energy_eV": {"r²SCAN+rVV10": -1.64, "rev-vdW-DF2": -1.08, "vdW-DF2": -0.99}, "agreement": "The 3 functionals agree on the sign. They span 0.65 eV, or 40% of r²SCAN+rVV10's value.", "lower_product_from_another_start": {"about": "So in r²SCAN+rVV10 the whole adsorbate is at best metastable. The barrier to this wasn't calculated and may be high, and other products may lie lower.", "spin": "Unlike the main structure, this one was calculated without spin, and wasn't tested for a magnetic state.", "binding": "It is split into F5W (bonded to the surface's Si) and F (bonded to the surface's Si). Within the adsorbate 1 W–F bond opened.", "energy_from_the_same_zero_eV": {"r²SCAN+rVV10": -2.31, "rev-vdW-DF2": null, "vdW-DF2": null}, "why_null": {"rev-vdW-DF2": "In that functional the slab distorted far from the adsorbate, so its energy isn't that of binding alone.", "vdW-DF2": "It didn't keep this form in that functional. It is split into F4W (bonded to the surface's Ni and Si) and 2 × F (bonded to the surface's Si). Within the adsorbate 2 W–F bonds opened."}}, "log10_of_the_desorption_rate_per_s": {"about": "Only an estimate, which takes the binding energy for the barrier. Its prefactor of 1e16 per second is assumed, and could be off by two or three powers of ten. Each 0.1 eV of error in the energy is about another, and r²SCAN+rVV10 mostly binds too strongly, so the true rate is probably higher, and may lie outside the range. A reaction may come first.", "150 °C": {"r²SCAN+rVV10": -4, "range_over_the_functionals": [-4, 4]}, "300 °C": {"r²SCAN+rVV10": 2, "range_over_the_functionals": [2, 7]}}, "in_r²SCAN+rVV10": {"geometry": {"about": "A bond here is a distance within 0.4 Å of the sum of two covalent radii, or 0.3 Å with H.", "binding": "2 of its F are each bonded to 1 Si of the surface.", "bonds_to_the_surface": {"adsorbate F (which had bonds to 1 W) to surface Si": {"ang": [1.72, 1.73], "bond_index_ICOBI": [0.45, 0.44]}}, "height_of_its_lowest_F_over_the_outermost_Ni_and_Si_ang": 1.6, "its_most_changed_bonds_free_and_adsorbed_ang": {"W–F": [[1.838, 2.156], [1.838, 2.15], [1.838, 1.88], [1.838, 1.857]]}, "largest_move_in_the_slab_but_for_H_ang": {"Si": 0.09}, "shortest_distance_to_its_periodic_images_ang": 7.58}, "parts_of_the_energy_eV": {"straining_the_slab": 0.07, "straining_the_adsorbate": 2.29, "joining_the_two_in_those_shapes": -4.0}, "rVV10's_term_within_the_whole_eV": -0.35, "bader_charges_e": {"net_on_the_adsorbate's_atoms": -1.39, "at_its_closest_bonds_before_and_after": {"adsorbate F (which had bonds to 1 W)": [-0.58, -0.87], "surface Si": [0.28, 0.85]}}, "dipole_of_the_free_adsorbate_debye": 0.0, "work_function_clean_and_covered_eV": [4.81, 5.23], "moments_muB": {"free_adsorbate": 0.0, "clean_slab": 0.0, "slab_with_the_adsorbate": 1.43, "of_which_on_the_adsorbate_by_hirshfeld": 1.42}, "other_relaxed_structures": [{"binding": "Its W is bonded to 1 Si of the surface; 2 of its F are each bonded to 1 Si of the surface; 1 of its F is bonded to 1 Ni of the surface.", "closest_bonds": ["adsorbate W (which had bonds to 6 F) to surface Si, 2.61 Å", "adsorbate F (which had bonds to 1 W) to surface Si, 1.68 Å"], "spin": "Unlike the main structure, this one was calculated without spin, and wasn't tested for a magnetic state.", "energy_from_the_same_zero_eV": -1.29}], "structure": {"about": "In Å, from the slab's nearest atom, with z along the outward normal.", "cell_ang": [[10.179, 0.0, 0.0], [0.0, 11.095, 0.0], [0.0, 0.0, 28.0]], "adsorbate": ["W 1.86 1.05 2.97", "F 0.26 0.55 1.61", "F 3.23 1.47 4.15", "F 3.03 2.11 1.51", "F 2.64 -0.43 2.12", "F 0.93 2.65 2.95", "F 0.89 0.10 4.24"], "nearest_atoms_of_the_slab": ["Si 0.00 0.00 0.00", "Si 2.58 2.75 -0.04", "Ni 3.39 -1.45 0.01", "Ni 3.53 1.08 -1.49", "Ni -1.68 -1.48 -0.06", "Ni 0.99 1.66 -1.40", "Ni 3.44 4.95 -0.19", "Ni 0.87 -2.21 -0.20", "Si 5.12 -0.04 -0.12", "Ni 0.87 4.19 -0.06", "Si 4.47 3.29 -1.47", "Ni -1.55 1.09 -1.38", "Si 1.93 -0.55 -1.46"]}}, "as_the_other_functionals_relaxed_it": {"rev-vdW-DF2": {"lattice_longer_by_percent": 0.9, "binding": "2 of its F are each bonded to 1 Si of the surface. Within the slab 4 Ni–Si bonds formed.", "bond_from_its_F_to_Si_ang": 1.76, "clean_slab's_largest_move_from_r²SCAN+rVV10's_scaled_one_ang": 0.5}, "vdW-DF2": {"lattice_longer_by_percent": 4.0, "bond_from_its_F_to_Si_ang": 1.79, "clean_slab's_largest_move_from_r²SCAN+rVV10's_scaled_one_ang": 0.5}}, "orbital_levels_from_the_vacuum_eV": {"about": "An empty level within 1.2 eV of the vacuum is left out.", "r²SCAN+rVV10": {"free_adsorbate": {"highest_filled": -11.17, "lowest_empty": -5.23}}}, "notes_on_the_results": {"doubts": ["In rev-vdW-DF2 an atom of the slab far from the adsorbate moved by 0.5 Å, so that value may depend on the size of the cell, and compare two forms of the slab."]}, "runs_below": "They are those on the slab with its adsorbate, and any that ran out of memory. The references' had like inputs, and are left out with their warnings. The first steps were stopped after six on purpose, which the DFT code can call a failure.", "run_times": ["relaxations with a learned potential, and not DFT (87 atoms): 62 s on one shared H100.", "search for poses with the learned potential PET-MAD-S 1.6.0 and D3 (87 atoms): 752 s on 16 vCPUs (Intel Xeon).", "r²SCAN+rVV10 first steps from several poses in the DFT code, 4 runs (87 atoms): 317 to 835 s each on 8 vCPUs (AMD EPYC, Intel Xeon).", "r²SCAN+rVV10 relaxation, 7 runs (87 atoms): 114 to 1,821 s each on 8 vCPUs (AMD EPYC, Intel Xeon).", "r²SCAN+rVV10 single point (87 atoms): 779 s on 16 vCPUs (AMD EPYC).", "r²SCAN+rVV10 single point, 2 runs (87 atoms): 638 to 682 s each on 8 vCPUs (Intel Xeon).", "rev-vdW-DF2 relaxation, 2 runs (87 atoms): 254 to 777 s each on 8 vCPUs (AMD EPYC).", "rev-vdW-DF2 single point (87 atoms): 760 s on 16 vCPUs (Intel Xeon).", "run in the DFT code that needed more memory: 337 s on 8 vCPUs (Intel Xeon).", "vdW-DF2 relaxation (87 atoms): 408 s on 16 vCPUs (Intel Xeon).", "vdW-DF2 single point (87 atoms): 482 s on 16 vCPUs (Intel Xeon).", "rev-vdW-DF2 single point (87 atoms): 182 s on 8 vCPUs (Intel Xeon).", "vdW-DF2 relaxation (87 atoms): 679 s on 8 vCPUs (AMD EPYC).", "vdW-DF2 single point (87 atoms): 111 s on 8 vCPUs (AMD EPYC)."]}